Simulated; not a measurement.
{"material": "amorphous Si₀.₆Lu₀.₄O₁.₈ on 4H-SiC", "family": "amorphous insulators on GaN and silicon carbide", "design": {"channel": "4H-SiC", "host": "Si", "guest": "Lu", "share": 0.4, "nitrogen": 0}, "what": "one periodic stack of amorphous Si₀.₆Lu₀.₄O₁.₈ and 4H-SiC(0001), with two interfaces", "formula": "Lu14C120H24O75Si141", "method": "Quenched from the melt with the learned potential PET-MAD, and partly relaxed in r²SCAN with the channel's inner planes held. The barriers use this stack's line-up, HSE06 edges for the channel, and dielectric-dependent PBE0 edges for the vibrating glass. The channel is two mirrored halves, whose backs are capped with hydrogen and face each other across a gap.", "check_against_measurements": {"summary": "Barriers for holes were compared with 18 photoemission values from three groups, mostly of simple oxides on GaN. A change of insulator within one group's values was 0.63 eV off, against 1.03 eV for predicting no change, but among the metal oxides alone it was hardly better than predicting no change. Barriers for electrons failed the same check (1.6 eV off, no better than no change), and oxynitrides, the interface's own dipole and the other properties are unchecked.", "properties": {"barrier for holes": {"bar": "missed, with an error in a change of 0.63 eV, where 0.5 was allowed and predicting no change gives 1.03", "least_change_taken_as_resolved": "0.65 eV"}}, "failed": {"barrier for electrons": "an error in a change of 1.63 eV, against a bar of 0.50 and 1.60 for predicting no change"}}, "caveats": ["The hybrid's gaps of these glasses can miss those of real films by about 2 eV either way. Silica's is 9.9 eV against a measured 8.9 (Afanas'ev and Stesmans, 2000), and MgO's barriers on GaN are 2.3 eV for holes and 0.1 for electrons, against a measured 1.2 and 2.8 (Supardan and colleagues, 2019)."], "caution": "Some of these results are doubtful; see the notes after them.", "against_photoemission": "This very pair wasn't compared. In the check's SiO₂ on 4H-SiC, the insulator's conduction edge over the channel's valence edge is 0.13 eV above one group's measured value, and the barrier for holes is 0.88 eV above one group's measured value. This design may miss by another amount.", "quench_ps": 13.8, "barriers_ev": {"electrons": 1.468, "holes": 2.927}, "r2scan_gap_at_one_k_point_ev": 2.163, "largest_force_left_ev_angstrom": 0.063, "structure_from_learned_potential": {"lattice_angstrom": [[9.228, 5.328, 0.0], [-9.228, 5.328, 0.0], [0.0, 0.0, 45.511]], "sites_fractional": [["Si", 0.9997, 0.5075, 0.6046], ["Si", 0.1629, 0.833, 0.6046], ["Si", 0.9968, 0.0028, 0.6016], ["Si", 0.1677, 0.3407, 0.6014], ["Si", 0.3312, 0.672, 0.6044], ["Si", 0.3296, 0.1718, 0.6019], ["Si", 0.5, 0.5088, 0.6011], ["Si", 0.6699, 0.8394, 0.6032], ["Si", 0.4989, 0.0112, 0.6032], ["Si", 0.6681, 0.3394, 0.5939], ["Si", 0.8301, 0.671, 0.6023], ["Si", 0.8381, 0.1753, 0.6016], ["C", 0.1654, 0.6702, 0.5888], ["C", 0.3299, 0.004, 0.5895], ["C", 0.1641, 0.1704, 0.588], ["C", 0.3337, 0.5065, 0.5877], ["C", 0.5017, 0.8416, 0.5907], ["C", 0.4995, 0.338, 0.588], ["C", 0.6652, 0.6721, 0.5881], ["C", 0.8322, 0.0056, 0.5879], ["C", 0.6685, 0.1716, 0.5879], ["C", 0.8338, 0.5055, 0.5877], ["C", 0.999, 0.8363, 0.5887], ["C", 0.0019, 0.3414, 0.5888], ["Si", 0.1665, 0.6671, 0.5477], ["Si", 0.3317, 0.9995, 0.5475], ["Si", 0.1657, 0.1666, 0.5467], ["Si", 0.3332, 0.5018, 0.5468], ["Si", 0.4999, 0.8346, 0.548], ["Si", 0.4993, 0.334, 0.5459], ["Si", 0.6663, 0.6682, 0.5468], ["Si", 0.8331, 0.0007, 0.5468], ["Si", 0.6669, 0.1664, 0.546], ["Si", 0.8346, 0.5018, 0.5461], ["Si", 0.0002, 0.8339, 0.5473], ["Si", 0.0012, 0.3353, 0.5471], ["C", 0.1667, 0.5, 0.5331], ["C", 0.3333, 0.8333, 0.5331], ["C", 0.1667, 1.0, 0.5331], ["C", 0.3333, 0.3333, 0.5331], ["C", 0.5, 0.6667, 0.5331], ["C", 0.5, 0.1667, 0.5331], ["C", 0.6667, 0.5, 0.5331], ["C", 0.8333, 0.8333, 0.5331], ["C", 0.6667, 1.0, 0.5331], ["C", 0.8333, 0.3333, 0.5331], ["C", 0.0, 0.6667, 0.5331], ["C", 0.0, 0.1667, 0.5331], ["Si", 0.1667, 0.5, 0.4915], ["Si", 0.3333, 0.8333, 0.4915], ["Si", 0.1667, 1.0, 0.4915], ["Si", 0.3333, 0.3333, 0.4915], ["Si", 0.5, 0.6667, 0.4915], ["Si", 0.5, 0.1667, 0.4915], ["Si", 0.6667, 0.5, 0.4915], ["Si", 0.8333, 0.8333, 0.4915], ["Si", 0.6667, 1.0, 0.4915], ["Si", 0.8333, 0.3333, 0.4915], ["Si", 0.0, 0.6667, 0.4915], ["Si", 0.0, 0.1667, 0.4915], ["C", 0.1667, 0.6667, 0.4776], ["C", 0.3333, 0.0, 0.4776], ["C", 0.1667, 0.1667, 0.4776], ["C", 0.3333, 0.5, 0.4776], ["C", 0.5, 0.8333, 0.4776], ["C", 0.5, 0.3333, 0.4776], ["C", 0.6667, 0.6667, 0.4776], ["C", 0.8333, 0.0, 0.4776], ["C", 0.6667, 0.1667, 0.4776], ["C", 0.8333, 0.5, 0.4776], ["C", 0.0, 0.8333, 0.4776], ["C", 0.0, 0.3333, 0.4776], ["Si", 0.1667, 0.6667, 0.4362], ["Si", 0.3333, 0.0, 0.4362], ["Si", 0.1667, 0.1667, 0.4362], ["Si", 0.3333, 0.5, 0.4362], ["Si", 0.5, 0.8333, 0.4362], ["Si", 0.5, 0.3333, 0.4362], ["Si", 0.6667, 0.6667, 0.4362], ["Si", 0.8333, 0.0, 0.4362], ["Si", 0.6667, 0.1667, 0.4362], ["Si", 0.8333, 0.5, 0.4362], ["Si", 0.0, 0.8333, 0.4362], ["Si", 0.0, 0.3333, 0.4362], ["C", 1.0, 0.5, 0.4225], ["C", 0.1667, 0.8333, 0.4225], ["C", 0.0, 0.0, 0.4225], ["C", 0.1667, 0.3333, 0.4225], ["C", 0.3333, 0.6667, 0.4225], ["C", 0.3333, 0.1667, 0.4225], ["C", 0.5, 0.5, 0.4225], ["C", 0.6667, 0.8333, 0.4225], ["C", 0.5, 1.0, 0.4225], ["C", 0.6667, 0.3333, 0.4225], ["C", 0.8333, 0.6667, 0.4225], ["C", 0.8333, 0.1667, 0.4225], ["Si", 1.0, 0.5, 0.3809], ["Si", 0.1667, 0.8333, 0.3809], ["Si", 0.0, 0.0, 0.3809], ["Si", 0.1667, 0.3333, 0.3809], ["Si", 0.3333, 0.6667, 0.3809], ["Si", 0.3333, 0.1667, 0.3809], ["Si", 0.5, 0.5, 0.3809], ["Si", 0.6667, 0.8333, 0.3809], ["Si", 0.5, 1.0, 0.3809], ["Si", 0.6667, 0.3333, 0.3809], ["Si", 0.8333, 0.6667, 0.3809], ["Si", 0.8333, 0.1667, 0.3809], ["C", 0.1667, 0.6667, 0.367], ["C", 0.3333, 0.0, 0.367], ["C", 0.1667, 0.1667, 0.367], ["C", 0.3333, 0.5, 0.367], ["C", 0.5, 0.8333, 0.367], ["C", 0.5, 0.3333, 0.367], ["C", 0.6667, 0.6667, 0.367], ["C", 0.8333, 0.0, 0.367], ["C", 0.6667, 0.1667, 0.367], ["C", 0.8333, 0.5, 0.367], ["C", 0.0, 0.8333, 0.367], ["C", 0.0, 0.3333, 0.367], ["H", 0.1667, 0.6667, 0.3435], ["H", 0.3333, 0.0, 0.3435], ["H", 0.1667, 0.1667, 0.3435], ["H", 0.3333, 0.5, 0.3435], ["H", 0.5, 0.8333, 0.3435], ["H", 0.5, 0.3333, 0.3435], ["H", 0.6667, 0.6667, 0.3435], ["H", 0.8333, 0.0, 0.3435], ["H", 0.6667, 0.1667, 0.3435], ["H", 0.8333, 0.5, 0.3435], ["H", 0.0, 0.8333, 0.3435], ["H", 0.0, 0.3333, 0.3435], ["Si", 0.9981, 0.4971, 0.004], ["Si", 0.1649, 0.829, 0.0004], ["Si", 0.9976, 0.9968, 0.9998], ["Si", 0.1671, 0.3339, 0.9999], ["Si", 0.3292, 0.6618, 0.0004], ["Si", 0.3353, 0.1706, 0.9998], ["Si", 0.5002, 0.5057, 0.0015], ["Si", 0.6672, 0.8314, 0.9986], ["Si", 0.4973, 0.9955, 0.9973], ["Si", 0.6616, 0.3322, 0.9996], ["Si", 0.8315, 0.6605, 0.0005], ["Si", 0.8348, 0.168, 0.998], ["C", 0.1666, 0.6657, 0.0154], ["C", 0.3326, 0.9996, 0.0122], ["C", 0.1659, 0.1653, 0.013], ["C", 0.3303, 0.4992, 0.0147], ["C", 0.4977, 0.8304, 0.0121], ["C", 0.4996, 0.3352, 0.0142], ["C", 0.6696, 0.6681, 0.0146], ["C", 0.8325, 0.0005, 0.0132], ["C", 0.6638, 0.1645, 0.0116], ["C", 0.8288, 0.4943, 0.0146], ["C", 0.9989, 0.8305, 0.0134], ["C", 0.9998, 0.3309, 0.0144], ["Si", 0.1673, 0.6669, 0.0562], ["Si", 0.3335, 0.0, 0.0547], ["Si", 0.1665, 0.1664, 0.055], ["Si", 0.3325, 0.5, 0.0557], ["Si", 0.4997, 0.833, 0.0546], ["Si", 0.5002, 0.3336, 0.0555], ["Si", 0.6676, 0.6675, 0.0555], ["Si", 0.8331, 0.0002, 0.0548], ["Si", 0.666, 0.1659, 0.0544], ["Si", 0.8316, 0.4986, 0.0559], ["Si", 0.9996, 0.833, 0.0552], ["Si", 1.0, 0.3322, 0.0556], ["C", 0.1667, 0.5, 0.069], ["C", 0.3333, 0.8333, 0.069], ["C", 0.1667, 1.0, 0.069], ["C", 0.3333, 0.3333, 0.069], ["C", 0.5, 0.6667, 0.069], ["C", 0.5, 0.1667, 0.069], ["C", 0.6667, 0.5, 0.069], ["C", 0.8333, 0.8333, 0.069], ["C", 0.6667, 1.0, 0.069], ["C", 0.8333, 0.3333, 0.069], ["C", 0.0, 0.6667, 0.069], ["C", 0.0, 0.1667, 0.069], ["Si", 0.1667, 0.5, 0.1106], ["Si", 0.3333, 0.8333, 0.1106], ["Si", 0.1667, 1.0, 0.1106], ["Si", 0.3333, 0.3333, 0.1106], ["Si", 0.5, 0.6667, 0.1106], ["Si", 0.5, 0.1667, 0.1106], ["Si", 0.6667, 0.5, 0.1106], ["Si", 0.8333, 0.8333, 0.1106], ["Si", 0.6667, 1.0, 0.1106], ["Si", 0.8333, 0.3333, 0.1106], ["Si", 0.0, 0.6667, 0.1106], ["Si", 0.0, 0.1667, 0.1106], ["C", 0.1667, 0.6667, 0.1245], ["C", 0.3333, 0.0, 0.1245], ["C", 0.1667, 0.1667, 0.1245], ["C", 0.3333, 0.5, 0.1245], ["C", 0.5, 0.8333, 0.1245], ["C", 0.5, 0.3333, 0.1245], ["C", 0.6667, 0.6667, 0.1245], ["C", 0.8333, 0.0, 0.1245], ["C", 0.6667, 0.1667, 0.1245], ["C", 0.8333, 0.5, 0.1245], ["C", 0.0, 0.8333, 0.1245], ["C", 0.0, 0.3333, 0.1245], ["Si", 0.1667, 0.6667, 0.166], ["Si", 0.3333, 0.0, 0.166], ["Si", 0.1667, 0.1667, 0.166], ["Si", 0.3333, 0.5, 0.166], ["Si", 0.5, 0.8333, 0.166], ["Si", 0.5, 0.3333, 0.166], ["Si", 0.6667, 0.6667, 0.166], ["Si", 0.8333, 0.0, 0.166], ["Si", 0.6667, 0.1667, 0.166], ["Si", 0.8333, 0.5, 0.166], ["Si", 0.0, 0.8333, 0.166], ["Si", 0.0, 0.3333, 0.166], ["C", 1.0, 0.5, 0.1797], ["C", 0.1667, 0.8333, 0.1797], ["C", 0.0, 0.0, 0.1797], ["C", 0.1667, 0.3333, 0.1797], ["C", 0.3333, 0.6667, 0.1797], ["C", 0.3333, 0.1667, 0.1797], ["C", 0.5, 0.5, 0.1797], ["C", 0.6667, 0.8333, 0.1797], ["C", 0.5, 1.0, 0.1797], ["C", 0.6667, 0.3333, 0.1797], ["C", 0.8333, 0.6667, 0.1797], ["C", 0.8333, 0.1667, 0.1797], ["Si", 1.0, 0.5, 0.2213], ["Si", 0.1667, 0.8333, 0.2213], ["Si", 0.0, 0.0, 0.2213], ["Si", 0.1667, 0.3333, 0.2213], ["Si", 0.3333, 0.6667, 0.2213], ["Si", 0.3333, 0.1667, 0.2213], ["Si", 0.5, 0.5, 0.2213], ["Si", 0.6667, 0.8333, 0.2213], ["Si", 0.5, 1.0, 0.2213], ["Si", 0.6667, 0.3333, 0.2213], ["Si", 0.8333, 0.6667, 0.2213], ["Si", 0.8333, 0.1667, 0.2213], ["C", 0.1667, 0.6667, 0.2352], ["C", 0.3333, 0.0, 0.2352], ["C", 0.1667, 0.1667, 0.2352], ["C", 0.3333, 0.5, 0.2352], ["C", 0.5, 0.8333, 0.2352], ["C", 0.5, 0.3333, 0.2352], ["C", 0.6667, 0.6667, 0.2352], ["C", 0.8333, 0.0, 0.2352], ["C", 0.6667, 0.1667, 0.2352], ["C", 0.8333, 0.5, 0.2352], ["C", 0.0, 0.8333, 0.2352], ["C", 0.0, 0.3333, 0.2352], ["H", 0.1667, 0.6667, 0.2587], ["H", 0.3333, 0.0, 0.2587], ["H", 0.1667, 0.1667, 0.2587], ["H", 0.3333, 0.5, 0.2587], ["H", 0.5, 0.8333, 0.2587], ["H", 0.5, 0.3333, 0.2587], ["H", 0.6667, 0.6667, 0.2587], ["H", 0.8333, 0.0, 0.2587], ["H", 0.6667, 0.1667, 0.2587], ["H", 0.8333, 0.5, 0.2587], ["H", 0.0, 0.8333, 0.2587], ["H", 0.0, 0.3333, 0.2587], ["O", 0.1515, 0.0743, 0.6877], ["O", 0.8605, 0.6708, 0.9081], ["O", 0.6956, 0.8423, 0.639], ["Si", 0.8415, 0.9192, 0.6596], ["O", 0.9827, 0.1324, 0.7968], ["O", 0.8181, 0.6632, 0.6369], ["O", 0.1736, 0.7406, 0.7739], ["O", 0.3566, 0.1927, 0.9638], ["O", 0.646, 0.4571, 0.817], ["O", 0.3301, 0.8757, 0.9117], ["Si", 0.4026, 0.1456, 0.847], ["Si", 0.831, 0.1811, 0.6724], ["O", 0.1089, 0.5785, 0.6977], ["O", 0.1884, 0.3464, 0.6375], ["Si", 0.409, 0.6417, 0.8614], ["O", 0.6875, 0.9059, 0.7523], ["Lu", 0.3317, 0.4254, 0.7361], ["Lu", 0.9338, 0.6386, 0.6711], ["O", 0.3335, 0.2084, 0.637], ["O", 0.4642, 0.9233, 0.686], ["O", 0.3151, 0.7241, 0.8647], ["O", 0.9017, 0.4216, 0.7392], ["Lu", 0.499, 0.5315, 0.7978], ["O", 0.8792, 0.9792, 0.9073], ["Si", 0.0404, 0.9232, 0.7045], ["Si", 0.0004, 0.2108, 0.83], ["O", 0.9297, 0.6113, 0.8062], ["O", 0.4088, 0.5944, 0.8283], ["O", 0.0873, 0.5961, 0.9197], ["Si", 0.4855, 0.0032, 0.9255], ["O", 0.0068, 0.5133, 0.968], ["O", 0.1866, 0.2609, 0.9077], ["Si", 0.7872, 0.619, 0.8186], ["O", 0.8525, 0.1845, 0.9627], ["O", 0.4946, 0.5225, 0.967], ["Si", 0.5233, 0.0791, 0.6733], ["O", 0.5723, 0.1962, 0.8417], ["O", 0.0908, 0.7593, 0.8734], ["O", 0.7797, 0.5238, 0.7036], ["Si", 0.9194, 0.6484, 0.8767], ["O", 0.9614, 0.3013, 0.6914], ["Lu", 0.3492, 0.4664, 0.933], ["O", 0.9795, 1.0, 0.6372], ["Si", 0.2562, 0.3044, 0.8753], ["O", 0.103, 0.8157, 0.7004], ["Si", 0.4948, 0.2766, 0.9414], ["O", 0.3187, 0.2157, 0.7324], ["Lu", 0.2641, 0.7625, 0.6739], ["O", 0.0168, 0.9722, 0.7372], ["O", 0.329, 0.6741, 0.6393], ["Si", 0.335, 0.3537, 0.6497], ["O", 0.3263, 0.9831, 0.86], ["O", 0.9934, 0.9891, 0.9635], ["Lu", 0.9608, 0.322, 0.7769], ["O", 0.5664, 0.7382, 0.8756], ["O", 0.8355, 0.6457, 0.9647], ["Si", 0.264, 0.8321, 0.8781], ["O", 0.6909, 0.1924, 0.6809], ["O", 0.9051, 0.6657, 0.7528], ["O", 0.8211, 0.0298, 0.6807], ["O", 0.7607, 0.257, 0.7948], ["O", 0.4964, 0.1584, 0.9197], ["Si", 0.3416, 0.8631, 0.7669], ["Lu", 0.7208, 0.9543, 0.8789], ["Lu", 0.8215, 0.8077, 0.9376], ["O", 0.1198, 0.3945, 0.7387], ["O", 0.8443, 0.1893, 0.6369], ["O", 0.3722, 0.2547, 0.8671], ["O", 0.1728, 0.336, 0.9638], ["O", 0.834, 0.684, 0.8513], ["O", 0.3916, 0.8063, 0.7376], ["O", 0.9799, 0.5121, 0.6391], ["Lu", 0.8531, 0.4959, 0.9319], ["O", 0.8887, 0.8379, 0.6842], ["Lu", 0.0007, 0.1571, 0.9363], ["O", 0.1349, 0.2319, 0.8494], ["Lu", 0.8634, 0.9103, 0.7723], ["O", 0.4809, 0.4918, 0.637], ["O", 0.3202, 0.3489, 0.7783], ["Si", 0.7966, 0.5032, 0.7373], ["O", 0.5087, 0.06, 0.6373], ["O", 0.3737, 0.028, 0.7667], ["O", 0.4981, 0.3981, 0.921], ["O", 0.7397, 0.7172, 0.7992], ["Lu", 0.5638, 0.245, 0.789], ["Lu", 0.2207, 0.1086, 0.7748], ["O", 0.6504, 0.339, 0.962], ["O", 0.6182, 0.0127, 0.9078], ["Si", 0.3136, 0.1853, 0.6978], ["Si", 0.5195, 0.7982, 0.7571], ["O", 0.4601, 0.8439, 0.7873], ["O", 0.6502, 0.4104, 0.756], ["O", 0.6729, 0.8278, 0.9634], ["O", 0.8644, 0.4743, 0.8773], ["O", 0.0196, 0.3685, 0.8213], ["O", 0.4838, 0.6293, 0.7563], ["O", 0.3287, 0.4837, 0.8802], ["O", 0.3505, 0.1567, 0.8139], ["O", 0.4889, 0.9851, 0.9613], ["Si", 0.0201, 0.7308, 0.7802], ["Si", 0.153, 0.6528, 0.9512], ["O", 0.297, 0.645, 0.9629], ["O", 0.1601, 0.8249, 0.64], ["O", 0.1628, 0.8004, 0.9644], ["O", 0.049, 0.8887, 0.7897], ["Si", 0.0264, 0.4315, 0.7147], ["Lu", 0.7981, 0.3159, 0.8417], ["O", 0.848, 0.1356, 0.8486], ["O", 0.4372, 0.157, 0.6861], ["O", 0.3431, 0.3486, 0.6856]]}, "structure_after_r2scan": {"lattice_angstrom": [[9.228, 5.328, 0.0], [-9.228, 5.328, 0.0], [0.0, 0.0, 45.511]], "sites_fractional": [["Si", 0.9995, 0.5037, 0.6043], ["Si", 0.1632, 0.8301, 0.6046], ["Si", 0.9974, 0.9998, 0.6017], ["Si", 0.1682, 0.3375, 0.6017], ["Si", 0.3324, 0.6691, 0.6041], ["Si", 0.3301, 0.1684, 0.6016], ["Si", 0.5001, 0.5054, 0.6013], ["Si", 0.6702, 0.8362, 0.6033], ["Si", 0.4997, 0.0067, 0.6033], ["Si", 0.6681, 0.3369, 0.5943], ["Si", 0.8302, 0.6681, 0.6024], ["Si", 0.8384, 0.1718, 0.6017], ["C", 0.166, 0.6675, 0.5889], ["C", 0.3311, 0.0013, 0.5897], ["C", 0.1642, 0.1675, 0.5881], ["C", 0.3339, 0.5036, 0.5879], ["C", 0.5024, 0.8388, 0.5905], ["C", 0.4996, 0.3354, 0.5879], ["C", 0.6652, 0.6692, 0.5882], ["C", 0.8327, 0.0029, 0.588], ["C", 0.6686, 0.1691, 0.5883], ["C", 0.8339, 0.5031, 0.5878], ["C", 0.9995, 0.834, 0.5888], ["C", 0.0022, 0.3382, 0.589], ["Si", 0.1665, 0.6665, 0.5477], ["Si", 0.3318, 0.999, 0.5476], ["Si", 0.1655, 0.166, 0.5469], ["Si", 0.3332, 0.5014, 0.5469], ["Si", 0.5002, 0.834, 0.548], ["Si", 0.4995, 0.3337, 0.5459], ["Si", 0.6661, 0.6676, 0.5469], ["Si", 0.8332, 0.0003, 0.5469], ["Si", 0.667, 0.1662, 0.5461], ["Si", 0.8344, 0.5012, 0.5461], ["Si", 0.0002, 0.8334, 0.5474], ["Si", 0.0014, 0.3348, 0.5472], ["C", 0.1667, 0.5, 0.5331], ["C", 0.3333, 0.8333, 0.5331], ["C", 0.1667, 1.0, 0.5331], ["C", 0.3333, 0.3333, 0.5331], ["C", 0.5, 0.6667, 0.5331], ["C", 0.5, 0.1667, 0.5331], ["C", 0.6667, 0.5, 0.5331], ["C", 0.8333, 0.8333, 0.5331], ["C", 0.6667, 1.0, 0.5331], ["C", 0.8333, 0.3333, 0.5331], ["C", 0.0, 0.6667, 0.5331], ["C", 0.0, 0.1667, 0.5331], ["Si", 0.1667, 0.5, 0.4915], ["Si", 0.3333, 0.8333, 0.4915], ["Si", 0.1667, 1.0, 0.4915], ["Si", 0.3333, 0.3333, 0.4915], ["Si", 0.5, 0.6667, 0.4915], ["Si", 0.5, 0.1667, 0.4915], ["Si", 0.6667, 0.5, 0.4915], ["Si", 0.8333, 0.8333, 0.4915], ["Si", 0.6667, 1.0, 0.4915], ["Si", 0.8333, 0.3333, 0.4915], ["Si", 0.0, 0.6667, 0.4915], ["Si", 0.0, 0.1667, 0.4915], ["C", 0.1667, 0.6667, 0.4776], ["C", 0.3333, 0.0, 0.4776], ["C", 0.1667, 0.1667, 0.4776], ["C", 0.3333, 0.5, 0.4776], ["C", 0.5, 0.8333, 0.4776], ["C", 0.5, 0.3333, 0.4776], ["C", 0.6667, 0.6667, 0.4776], ["C", 0.8333, 0.0, 0.4776], ["C", 0.6667, 0.1667, 0.4776], ["C", 0.8333, 0.5, 0.4776], ["C", 0.0, 0.8333, 0.4776], ["C", 0.0, 0.3333, 0.4776], ["Si", 0.1667, 0.6667, 0.4362], ["Si", 0.3333, 0.0, 0.4362], ["Si", 0.1667, 0.1667, 0.4362], ["Si", 0.3333, 0.5, 0.4362], ["Si", 0.5, 0.8333, 0.4362], ["Si", 0.5, 0.3333, 0.4362], ["Si", 0.6667, 0.6667, 0.4362], ["Si", 0.8333, 0.0, 0.4362], ["Si", 0.6667, 0.1667, 0.4362], ["Si", 0.8333, 0.5, 0.4362], ["Si", 0.0, 0.8333, 0.4362], ["Si", 0.0, 0.3333, 0.4362], ["C", 1.0, 0.5, 0.4225], ["C", 0.1667, 0.8333, 0.4225], ["C", 0.0, 0.0, 0.4225], ["C", 0.1667, 0.3333, 0.4225], ["C", 0.3333, 0.6667, 0.4225], ["C", 0.3333, 0.1667, 0.4225], ["C", 0.5, 0.5, 0.4225], ["C", 0.6667, 0.8333, 0.4225], ["C", 0.5, 1.0, 0.4225], ["C", 0.6667, 0.3333, 0.4225], ["C", 0.8333, 0.6667, 0.4225], ["C", 0.8333, 0.1667, 0.4225], ["Si", 1.0, 0.5, 0.3809], ["Si", 0.1667, 0.8333, 0.3809], ["Si", 0.0, 0.0, 0.3809], ["Si", 0.1667, 0.3333, 0.3809], ["Si", 0.3333, 0.6667, 0.3809], ["Si", 0.3333, 0.1667, 0.3809], ["Si", 0.5, 0.5, 0.3809], ["Si", 0.6667, 0.8333, 0.3809], ["Si", 0.5, 1.0, 0.3809], ["Si", 0.6667, 0.3333, 0.3809], ["Si", 0.8333, 0.6667, 0.3809], ["Si", 0.8333, 0.1667, 0.3809], ["C", 0.1667, 0.6667, 0.367], ["C", 0.3333, 0.0, 0.367], ["C", 0.1667, 0.1667, 0.367], ["C", 0.3333, 0.5, 0.367], ["C", 0.5, 0.8333, 0.367], ["C", 0.5, 0.3333, 0.367], ["C", 0.6667, 0.6667, 0.367], ["C", 0.8333, 0.0, 0.367], ["C", 0.6667, 0.1667, 0.367], ["C", 0.8333, 0.5, 0.367], ["C", 0.0, 0.8333, 0.367], ["C", 0.0, 0.3333, 0.367], ["H", 0.1667, 0.6667, 0.3435], ["H", 0.3333, 0.0, 0.3435], ["H", 0.1667, 0.1667, 0.3435], ["H", 0.3333, 0.5, 0.3435], ["H", 0.5, 0.8333, 0.3435], ["H", 0.5, 0.3333, 0.3435], ["H", 0.6667, 0.6667, 0.3435], ["H", 0.8333, 0.0, 0.3435], ["H", 0.6667, 0.1667, 0.3435], ["H", 0.8333, 0.5, 0.3435], ["H", 0.0, 0.8333, 0.3435], ["H", 0.0, 0.3333, 0.3435], ["Si", 0.9991, 0.496, 0.004], ["Si", 0.1658, 0.8275, 0.0003], ["Si", 0.9982, 0.9946, 0.9999], ["Si", 0.1681, 0.3322, 0.9999], ["Si", 0.3303, 0.6604, 0.0005], ["Si", 0.3363, 0.1684, 0.9998], ["Si", 0.5011, 0.5038, 0.0014], ["Si", 0.668, 0.8298, 0.9987], ["Si", 0.4981, 0.9933, 0.9975], ["Si", 0.6624, 0.3296, 1.0], ["Si", 0.8318, 0.6587, 0.0006], ["Si", 0.8362, 0.1665, 0.9979], ["C", 0.1674, 0.6646, 0.0154], ["C", 0.3334, 0.9979, 0.0122], ["C", 0.1667, 0.1634, 0.0129], ["C", 0.3313, 0.4976, 0.0147], ["C", 0.4987, 0.829, 0.0123], ["C", 0.5003, 0.3336, 0.0142], ["C", 0.6698, 0.6663, 0.0145], ["C", 0.8333, 0.999, 0.0132], ["C", 0.6648, 0.1625, 0.0116], ["C", 0.8296, 0.4927, 0.0146], ["C", 0.9997, 0.8288, 0.0133], ["C", 0.0008, 0.3301, 0.0143], ["Si", 0.1675, 0.6666, 0.0561], ["Si", 0.3334, 0.9996, 0.0546], ["Si", 0.1666, 0.1661, 0.0549], ["Si", 0.3325, 0.4997, 0.0556], ["Si", 0.4998, 0.8325, 0.0546], ["Si", 0.5003, 0.3335, 0.0554], ["Si", 0.6676, 0.6671, 0.0554], ["Si", 0.8332, 0.9999, 0.0547], ["Si", 0.6662, 0.1655, 0.0543], ["Si", 0.8315, 0.4982, 0.0558], ["Si", 0.9997, 0.8327, 0.0551], ["Si", 0.0002, 0.332, 0.0555], ["C", 0.1667, 0.5, 0.069], ["C", 0.3333, 0.8333, 0.069], ["C", 0.1667, 1.0, 0.069], ["C", 0.3333, 0.3333, 0.069], ["C", 0.5, 0.6667, 0.069], ["C", 0.5, 0.1667, 0.069], ["C", 0.6667, 0.5, 0.069], ["C", 0.8333, 0.8333, 0.069], ["C", 0.6667, 1.0, 0.069], ["C", 0.8333, 0.3333, 0.069], ["C", 0.0, 0.6667, 0.069], ["C", 0.0, 0.1667, 0.069], ["Si", 0.1667, 0.5, 0.1106], ["Si", 0.3333, 0.8333, 0.1106], ["Si", 0.1667, 1.0, 0.1106], ["Si", 0.3333, 0.3333, 0.1106], ["Si", 0.5, 0.6667, 0.1106], ["Si", 0.5, 0.1667, 0.1106], ["Si", 0.6667, 0.5, 0.1106], ["Si", 0.8333, 0.8333, 0.1106], ["Si", 0.6667, 1.0, 0.1106], ["Si", 0.8333, 0.3333, 0.1106], ["Si", 0.0, 0.6667, 0.1106], ["Si", 0.0, 0.1667, 0.1106], ["C", 0.1667, 0.6667, 0.1245], ["C", 0.3333, 0.0, 0.1245], ["C", 0.1667, 0.1667, 0.1245], ["C", 0.3333, 0.5, 0.1245], ["C", 0.5, 0.8333, 0.1245], ["C", 0.5, 0.3333, 0.1245], ["C", 0.6667, 0.6667, 0.1245], ["C", 0.8333, 0.0, 0.1245], ["C", 0.6667, 0.1667, 0.1245], ["C", 0.8333, 0.5, 0.1245], ["C", 0.0, 0.8333, 0.1245], ["C", 0.0, 0.3333, 0.1245], ["Si", 0.1667, 0.6667, 0.166], ["Si", 0.3333, 0.0, 0.166], ["Si", 0.1667, 0.1667, 0.166], ["Si", 0.3333, 0.5, 0.166], ["Si", 0.5, 0.8333, 0.166], ["Si", 0.5, 0.3333, 0.166], ["Si", 0.6667, 0.6667, 0.166], ["Si", 0.8333, 0.0, 0.166], ["Si", 0.6667, 0.1667, 0.166], ["Si", 0.8333, 0.5, 0.166], ["Si", 0.0, 0.8333, 0.166], ["Si", 0.0, 0.3333, 0.166], ["C", 1.0, 0.5, 0.1797], ["C", 0.1667, 0.8333, 0.1797], ["C", 0.0, 0.0, 0.1797], ["C", 0.1667, 0.3333, 0.1797], ["C", 0.3333, 0.6667, 0.1797], ["C", 0.3333, 0.1667, 0.1797], ["C", 0.5, 0.5, 0.1797], ["C", 0.6667, 0.8333, 0.1797], ["C", 0.5, 1.0, 0.1797], ["C", 0.6667, 0.3333, 0.1797], ["C", 0.8333, 0.6667, 0.1797], ["C", 0.8333, 0.1667, 0.1797], ["Si", 1.0, 0.5, 0.2213], ["Si", 0.1667, 0.8333, 0.2213], ["Si", 0.0, 0.0, 0.2213], ["Si", 0.1667, 0.3333, 0.2213], ["Si", 0.3333, 0.6667, 0.2213], ["Si", 0.3333, 0.1667, 0.2213], ["Si", 0.5, 0.5, 0.2213], ["Si", 0.6667, 0.8333, 0.2213], ["Si", 0.5, 1.0, 0.2213], ["Si", 0.6667, 0.3333, 0.2213], ["Si", 0.8333, 0.6667, 0.2213], ["Si", 0.8333, 0.1667, 0.2213], ["C", 0.1667, 0.6667, 0.2352], ["C", 0.3333, 0.0, 0.2352], ["C", 0.1667, 0.1667, 0.2352], ["C", 0.3333, 0.5, 0.2352], ["C", 0.5, 0.8333, 0.2352], ["C", 0.5, 0.3333, 0.2352], ["C", 0.6667, 0.6667, 0.2352], ["C", 0.8333, 0.0, 0.2352], ["C", 0.6667, 0.1667, 0.2352], ["C", 0.8333, 0.5, 0.2352], ["C", 0.0, 0.8333, 0.2352], ["C", 0.0, 0.3333, 0.2352], ["H", 0.1667, 0.6667, 0.2587], ["H", 0.3333, 0.0, 0.2587], ["H", 0.1667, 0.1667, 0.2587], ["H", 0.3333, 0.5, 0.2587], ["H", 0.5, 0.8333, 0.2587], ["H", 0.5, 0.3333, 0.2587], ["H", 0.6667, 0.6667, 0.2587], ["H", 0.8333, 0.0, 0.2587], ["H", 0.6667, 0.1667, 0.2587], ["H", 0.8333, 0.5, 0.2587], ["H", 0.0, 0.8333, 0.2587], ["H", 0.0, 0.3333, 0.2587], ["O", 0.1555, 0.0657, 0.6884], ["O", 0.872, 0.6709, 0.908], ["O", 0.6965, 0.8375, 0.6391], ["Si", 0.8431, 0.9108, 0.6595], ["O", 0.9914, 0.1148, 0.7985], ["O", 0.8185, 0.6603, 0.6372], ["O", 0.184, 0.7189, 0.774], ["O", 0.3589, 0.189, 0.9638], ["O", 0.6695, 0.4379, 0.8189], ["O", 0.338, 0.866, 0.911], ["Si", 0.4213, 0.1353, 0.8462], ["Si", 0.8337, 0.1718, 0.6724], ["O", 0.1143, 0.5703, 0.6972], ["O", 0.1903, 0.3414, 0.6379], ["Si", 0.4205, 0.6281, 0.8616], ["O", 0.6979, 0.8848, 0.754], ["Lu", 0.3422, 0.4153, 0.7364], ["Lu", 0.9347, 0.6311, 0.6706], ["O", 0.3344, 0.2024, 0.637], ["O", 0.4593, 0.9175, 0.6889], ["O", 0.3226, 0.7073, 0.8646], ["O", 0.9127, 0.4087, 0.7395], ["Lu", 0.5041, 0.4942, 0.7996], ["O", 0.8818, 0.9758, 0.9072], ["Si", 0.0434, 0.9141, 0.7049], ["Si", 0.0128, 0.2007, 0.831], ["O", 0.9461, 0.5991, 0.8078], ["O", 0.4292, 0.5808, 0.8288], ["O", 0.0906, 0.5918, 0.9197], ["Si", 0.4892, 0.9957, 0.9259], ["O", 0.0082, 0.5124, 0.968], ["O", 0.1967, 0.2478, 0.9082], ["Si", 0.8011, 0.6052, 0.8194], ["O", 0.8561, 0.1817, 0.9626], ["O", 0.4967, 0.5208, 0.9668], ["Si", 0.5255, 0.0696, 0.6738], ["O", 0.5894, 0.1778, 0.8416], ["O", 0.1023, 0.7516, 0.8728], ["O", 0.7891, 0.5124, 0.7045], ["Si", 0.9309, 0.644, 0.8772], ["O", 0.9658, 0.2923, 0.691], ["Lu", 0.3521, 0.4598, 0.9331], ["O", 0.9815, 0.9946, 0.6375], ["Si", 0.2691, 0.2898, 0.8759], ["O", 0.1043, 0.8054, 0.7007], ["Si", 0.497, 0.269, 0.9414], ["O", 0.3306, 0.2048, 0.7324], ["Lu", 0.2656, 0.7558, 0.6731], ["O", 0.0243, 0.9615, 0.738], ["O", 0.3337, 0.6703, 0.6391], ["Si", 0.3364, 0.3471, 0.6498], ["O", 0.3397, 0.9695, 0.858], ["O", 0.994, 0.9854, 0.9635], ["Lu", 0.9853, 0.3099, 0.7766], ["O", 0.5739, 0.729, 0.8772], ["O", 0.835, 0.6427, 0.9648], ["Si", 0.2751, 0.8204, 0.8772], ["O", 0.6932, 0.1807, 0.6818], ["O", 0.9143, 0.6482, 0.7543], ["O", 0.8236, 0.0209, 0.681], ["O", 0.7833, 0.2456, 0.7937], ["O", 0.4962, 0.1491, 0.9199], ["Si", 0.3521, 0.8408, 0.7669], ["Lu", 0.7237, 0.9504, 0.8785], ["Lu", 0.8222, 0.8037, 0.9375], ["O", 0.1326, 0.3873, 0.737], ["O", 0.8454, 0.1819, 0.6371], ["O", 0.3852, 0.2398, 0.8669], ["O", 0.1742, 0.3329, 0.9637], ["O", 0.8467, 0.6795, 0.8514], ["O", 0.4033, 0.778, 0.7387], ["O", 0.9796, 0.5057, 0.6391], ["Lu", 0.8536, 0.4928, 0.9326], ["O", 0.8914, 0.8309, 0.6846], ["Lu", 0.0046, 0.153, 0.9364], ["O", 0.1464, 0.2168, 0.8501], ["Lu", 0.8748, 0.8939, 0.7745], ["O", 0.482, 0.486, 0.6373], ["O", 0.3106, 0.3297, 0.7784], ["Si", 0.8071, 0.4882, 0.7381], ["O", 0.5096, 0.0435, 0.6382], ["O", 0.3827, 0.0055, 0.7664], ["O", 0.5037, 0.3924, 0.921], ["O", 0.7467, 0.6951, 0.7996], ["Lu", 0.5809, 0.2155, 0.787], ["Lu", 0.233, 0.094, 0.7743], ["O", 0.6516, 0.3335, 0.9622], ["O", 0.6247, 0.0074, 0.9089], ["Si", 0.3189, 0.1771, 0.6976], ["Si", 0.531, 0.7755, 0.7594], ["O", 0.4714, 0.8286, 0.7884], ["O", 0.6604, 0.3922, 0.7569], ["O", 0.6752, 0.826, 0.9635], ["O", 0.8726, 0.4692, 0.8776], ["O", 0.0389, 0.3599, 0.8212], ["O", 0.4969, 0.6076, 0.7596], ["O", 0.3386, 0.4694, 0.88], ["O", 0.3776, 0.1576, 0.8127], ["O", 0.4888, 0.9793, 0.9615], ["Si", 0.0332, 0.7141, 0.7809], ["Si", 0.1555, 0.6507, 0.9511], ["O", 0.2983, 0.6425, 0.9631], ["O", 0.1589, 0.8189, 0.6401], ["O", 0.1644, 0.7981, 0.9643], ["O", 0.0645, 0.8737, 0.79], ["Si", 0.0348, 0.4228, 0.7141], ["Lu", 0.8149, 0.32, 0.8401], ["O", 0.8616, 0.1348, 0.8496], ["O", 0.4447, 0.1557, 0.6848], ["O", 0.3445, 0.3393, 0.6858]]}, "definitions": "The barrier for holes is the channel's valence edge less the insulator's, and that for electrons is the insulator's conduction edge less the channel's. By our own rule, the glass's valence edge passes over one filled level for every 20 anions, which in oxides usually puts it 0.2 to 0.7 eV under the highest, and with nitrogen can put it further. Its conduction edge passes over up to as many empty levels that are spread over fewer than ten atoms.", "notes_on_the_results": {"known_limit": "Against 12 measured cases on GaN and SiC, ten of this method's conduction edges were within about 0.8 eV, as often high as low. MgO's was about 3 eV too low, and that of an oxide of Al and Ti 1.5 eV too high. So a change in the barrier for electrons between insulators was no better than predicting none. "}, "run_times": ["r²SCAN and HSE06 on the channel's crystal (8 atoms): 8 s on 16 vCPUs (Intel Xeon).", "melt, quench and vibrations of the glass with PET-MAD, 6 runs (112 atoms): 2,171 to 2,714 s each on 4 vCPUs (AMD EPYC).", "r²SCAN relaxation of the glass in the DFT code, 6 runs (112 atoms): 118 to 541 s each on 16 vCPUs (AMD EPYC, Intel Xeon).", "levels of the glass in the DFT code, once with HSE06 and twice with dielectric-dependent PBE0, 6 runs (112 atoms): 405 to 1,145 s each on 16 vCPUs (AMD EPYC, Intel Xeon).", "melt and quench of the insulator on the channel with PET-MAD, 10 runs (278 atoms): 935 to 1,699 s each on 16 vCPUs (AMD EPYC, Intel Xeon).", "r²SCAN relaxation of the stack in the DFT code, 10 runs (374 atoms): 175 to 424 s each on 16 vCPUs (AMD EPYC, Intel Xeon)."]}